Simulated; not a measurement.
{"formula": "La2WC3", "space_group": "Cmce", "property": "orbital make-up of the electronic states", "method": {"name": "r²SCAN, with Löwdin's projections of the states", "program": "our DFT code", "known_error": "In our tests on 61 crystals, our DFT code and VASP agreed within 0.05 eV on a centre and 1 point on a share nine times in ten, but another choice of orbitals often changes a share by 10 to 60% of itself, and typically moves a centre by 0.1 eV, or by 0.3 for an early metal's d and 0.7 for a metal's p."}, "notes": ["Our DFT code projects the states on free atoms' orbitals, made orthogonal by Löwdin's method, and our own script averages over energy, so counts and shares are approximate.", "A shell's centre is the mean energy of the middle 80% of its filled states, over all its element's atoms, and its marks are the means around their 10% and 90% points. Its count includes its share of the bonds, so a formally empty shell has one too.", "The shares of the highest filled and the lowest empty state are means over any states that are degenerate with them. Those within 0.3 eV can differ, since a flatter band nearby can outweigh that state.", "The rest of the states lies in shells that aren't named, such as most elements' outer s, or in no orbital, as between the atoms. Most metals' empty p shells aren't projected on, so their neighbours' counts and shares take in part of that weight.", "The d shell of La is wide enough to take in part of the neighbours' states, so its weight in the filled states can be too high.", "The f shell of La is empty in the free atom, so its count is mixed in from other states, and its weight in the filled states depends much on the projection.", "r²SCAN puts the empty f levels of La too low, so their share of the lowest empty states can be too high.", "These states are calculated without spin–orbit coupling, which would split W 5d.", "The remaining notes are on the crystal's structure and ground state.", "In an intermetallic compound, boride, carbide or silicide of a transition metal, the gap in r²SCAN can be too wide as well as too narrow."], "values": {"filled_shells": {"La 5d": {"electrons_per_atom": 1.8, "centre_eV": null, "lower_mark_eV": null, "upper_mark_eV": -0.8}, "La 4f": {"electrons_per_atom": 0.2, "centre_eV": -1.65, "lower_mark_eV": -5.9, "upper_mark_eV": -0.5}, "W 5d": {"electrons_per_atom": 4.6, "centre_eV": null, "lower_mark_eV": null, "upper_mark_eV": -1.8}, "C 2p": {"electrons_per_atom": 3.3, "centre_eV": -2.26, "lower_mark_eV": -4.2, "upper_mark_eV": -0.8}}, "shares_within_0.3_eV_of_the_valence_band_top_percent": {"C 2p": 70, "La 5d": 13, "La 4f": 9, "W 5d": 4, "the rest": 3}, "shares_within_0.3_eV_of_the_conduction_band_bottom_percent": {"La 5d": 60, "W 5d": 19, "C 2p": 12, "La 4f": 6, "the rest": 3}, "shares_of_the_highest_filled_state_percent": {"C 2p": 71, "La 5d": 10, "W 5d": 9, "La 4f": 8, "the rest": 2}, "shares_of_the_lowest_empty_state_percent": {"La 5d": 83, "W 5d": 9, "C 2p": 4, "La 4f": 3, "the rest": 1}}, "structure": {"cell": {"a": 5.956, "b": 11.509, "c": 12.801}, "sites": [["La", "8f", 0, 0.0476, 0.1469], ["La", "8f", 0, 0.1384, 0.5784], ["W", "8f", 0, 0.2501, 0.8383], ["C", "8e", 0.25, 0.3003, 0.25], ["C", "8f", 0, 0.0821, 0.369], ["C", "8f", 0, 0.1555, 0.963]], "relaxed_in": "r²SCAN", "starting_structure": "a calculated one from the Alexandria database"}, "ground_state": {"method": "r²SCAN", "program": "our DFT code", "energy_above_hull_meV_per_atom": 0, "magnetic_order": "none"}, "notes_on_the_results": {"notes": ["Part of La 5d lies far down, among the s bands, which pull its lower mark down to −9.6 eV, and can pull its centre too, which comes out at −2.83 eV, so neither is given as a value.", "Part of W 5d lies far down, among the s bands, which pull its lower mark down to −9.3 eV, and can pull its centre too, which comes out at −3.81 eV, so neither is given as a value.", "Energies are from the valence-band top, and states are counted down to −12 eV, or −17 for La 5d, W 5d and C 2p. A shell may have gaps between its marks, so its centre is a mean and needn't be a level. Weight in a distant band can pull a mark far out, and the centre too."]}, "run_times": {"this_property": ["Our DFT code, r²SCAN single point with density of states (24 atoms, 108 k-points, 605-point k-mesh for the density of states): 45 s on 16 vCPUs (AMD EPYC)."]}}